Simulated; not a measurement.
{"material": "amorphous Hf₆₄Al₃₆ oxide", "family": "amorphous high-κ oxides", "design": {"base": "Hf", "second": "Al", "second_percent": 36, "third": null, "third_percent": 0, "fourth": null, "fourth_percent": 0, "nitrogen": 0}, "nominal_atomic_percent": {"Al": 12.77, "Hf": 22.7, "O": 64.54}, "method": "One cell of this glass, which learned potentials quenched from the melt and DFT then relaxed. One cell's values scatter about the glass's. Springs kept the hot anions from pairing. So fast a quench leaves more disorder than a real glass has, and the composition may really crystallise or unmix. VASP then calculated the cells in r²SCAN+rVV10 at one k-point, without spin. A cell counts as relaxed if no force is over 0.15 eV/Å. A learned potential proposes how the ions follow a strain or a field, and directions in which it slides are pinned. That can leave one cell's modulus a fifth too high. The moduli are Voigt's averages, an upper bound. Neighbours are counted within 1.32 times the cation's usual distance to its three nearest anions, and their means are over the cations. The mean bond length averages each kind of bond's median. The formation energy is from the elements' crystals and molecules, whose runs had their own cutoff and k-meshes, with no correction. The electrons' responses are plain r²SCAN's. The spectrum is of independent electrons on a finer mesh, with the empty bands raised by HSE06's shift. Tauc's line is fitted where α is 30,000 to 200,000 per cm, and no gap is given where it ends well below the cells' lowest transitions. The index is at 633 nm, from ε∞ in a finite field, with that spectrum's dispersion.", "check_against_measurements": {"summary": "Against measurements on dense films and bulk glasses of oxides and oxynitrides, this method's mean error, and its root-mean-square error in a change, were: density 1% low and 5% (45 cases); Young's modulus 18% low and 21% (29 cases); index 1% high and 3% (34 cases); dielectric constant κ 3% low and 37% (76 cases); Tauc gap 13% low and 23% (31 cases, and 1 with no value). Over amorphous materials of all sorts, they were 1% high and 2% for 50 bond lengths, and 1% high and 13% for 53 coordination numbers. No formation energy or thermal conductivity was compared.", "properties": {"density": {"bar": "met", "least_change_taken_as_resolved": "12%"}, "Young's modulus": {"bar": "missed, with an error in a change of 21% (23% among films), against a bar of 11% and 64% for predicting no change", "least_change_taken_as_resolved": "26%"}, "refractive index": {"bar": "missed, with an error in a change of 4.1% among films, against a bar of 3.5% and 19% for predicting no change", "least_change_taken_as_resolved": "7%"}, "dielectric constant κ": {"bar": "missed, with an error in a change of 37% (45% among films), against a bar of 15% and 90% for predicting no change", "least_change_taken_as_resolved": "57%"}, "Tauc gap": {"bar": "missed, with an error in a change of 23%, against a bar of 9% and 39% for predicting no change", "least_change_taken_as_resolved": "26%"}, "mean bond length": {"bar": "missed, with an error in a change of 2.7% among films, against a bar of 2% and 22% for predicting no change", "least_change_taken_as_resolved": "4%"}, "mean coordination number": {"bar": "missed, with an error in a change of 13% (15% among films), against a bar of 10% and 69% for predicting no change", "least_change_taken_as_resolved": "17%"}}}, "atoms_in_the_cell": {"Al": 14, "Hf": 23, "O": 67}, "density_g_per_cm3": 7.592, "youngs_modulus_gpa": 136.882, "mean_coordination": 5.676, "mean_bond_length_angstrom": 2.015, "formation_energy_ev_per_atom": -3.532, "static_dielectric_constant": 18.213, "refractive_index": 1.97, "tauc_gap_ev": 5.617, "bulk_modulus_gpa": 110.889, "shear_modulus_gpa": 52.88, "electronic_dielectric_constant": 3.782, "hse06_gap_between_levels_at_gamma_ev": 5.656, "failures": [], "structure_from_the_learned_potential": {"cubic_cell_side_angstrom": 10.699, "positions_angstrom": {"Al": [[0.877, 7.287, 0.488], [10.617, 3.83, 9.328], [8.647, 10.18, 1.708], [4.573, 6.867, 7.583], [3.374, 2.712, 0.848], [10.647, 6.374, 8.28], [5.423, 2.987, 5.072], [9.675, 8.701, 9.714], [8.366, 3.47, 4.139], [6.366, 9.153, 8.868], [6.693, 0.989, 3.517], [1.877, 1.347, 8.683], [6.474, 8.898, 3.875], [5.934, 3.06, 9.727]], "Hf": [[3.082, 5.456, 10.428], [2.712, 7.29, 5.379], [0.055, 9.871, 6.791], [6.251, 5.96, 4.864], [0.947, 8.766, 3.179], [7.926, 4.0, 7.276], [0.799, 3.889, 1.807], [8.471, 7.232, 1.969], [4.028, 7.926, 2.242], [10.289, 5.739, 4.92], [4.681, 0.03, 10.683], [5.892, 5.038, 1.799], [2.806, 4.149, 7.478], [2.384, 8.993, 8.944], [2.938, 4.412, 4.085], [3.571, 0.327, 3.75], [0.866, 0.294, 0.796], [8.161, 0.719, 9.279], [0.254, 1.142, 4.144], [7.949, 0.612, 6.126], [4.686, 0.778, 7.336], [7.939, 7.701, 6.942], [8.593, 2.551, 1.253]], "O": [[10.0, 2.668, 2.876], [8.799, 8.831, 0.582], [2.915, 3.916, 2.092], [6.668, 10.252, 10.267], [7.513, 0.837, 1.994], [1.287, 5.496, 0.702], [6.731, 7.908, 5.303], [7.302, 5.84, 6.619], [3.941, 5.475, 8.474], [8.857, 9.396, 6.189], [3.075, 2.14, 7.668], [9.446, 3.993, 5.466], [9.722, 10.313, 8.683], [3.181, 7.933, 7.293], [3.236, 6.317, 3.682], [0.852, 10.028, 4.889], [1.151, 4.988, 8.532], [3.907, 3.63, 5.75], [7.915, 8.949, 2.863], [7.431, 5.907, 0.96], [8.048, 1.765, 4.41], [4.589, 6.333, 5.906], [6.342, 4.038, 8.392], [10.02, 3.713, 0.343], [2.063, 1.934, 4.132], [1.974, 10.49, 2.408], [0.872, 4.732, 3.632], [2.476, 0.315, 10.07], [1.715, 10.564, 7.715], [10.45, 7.396, 2.048], [9.476, 0.768, 0.41], [0.778, 7.44, 4.74], [1.96, 5.293, 5.929], [2.877, 3.499, 9.986], [5.146, 1.777, 3.784], [5.975, 7.042, 3.03], [6.818, 10.501, 7.732], [0.459, 2.249, 8.932], [2.309, 7.227, 9.889], [4.386, 6.207, 1.046], [7.523, 3.688, 2.532], [2.99, 8.794, 4.024], [1.517, 2.147, 1.074], [4.2, 8.906, 0.496], [8.308, 1.972, 7.719], [5.112, 4.517, 3.677], [4.12, 1.238, 1.44], [8.641, 6.092, 3.817], [10.052, 1.019, 5.932], [7.513, 2.432, 10.291], [0.687, 9.163, 10.506], [0.632, 8.197, 7.909], [4.454, 9.818, 8.702], [10.242, 6.978, 9.912], [2.085, 7.872, 1.76], [5.983, 7.69, 8.022], [6.026, 1.856, 6.349], [5.082, 9.651, 2.978], [8.12, 8.367, 8.815], [3.876, 0.117, 5.67], [9.372, 4.708, 8.447], [10.254, 10.404, 2.582], [6.755, 10.423, 4.725], [9.752, 6.639, 6.721], [5.089, 1.592, 9.311], [6.931, 3.956, 5.198], [5.149, 3.688, 0.494]]}}, "structure_relaxed_by_dft": {"cubic_cell_side_angstrom": 10.671, "positions_angstrom": {"Al": [[0.868, 7.234, 0.499], [10.584, 3.802, 9.309], [8.624, 10.168, 1.7], [4.579, 6.816, 7.557], [3.333, 2.696, 0.841], [10.637, 6.37, 8.267], [5.411, 2.973, 5.075], [9.677, 8.678, 9.676], [8.374, 3.455, 4.104], [6.353, 9.121, 8.856], [6.668, 0.987, 3.51], [1.889, 1.355, 8.682], [6.444, 8.862, 3.834], [5.891, 3.055, 9.677]], "Hf": [[3.082, 5.403, 10.413], [2.725, 7.308, 5.384], [0.105, 9.834, 6.798], [6.271, 5.938, 4.833], [0.933, 8.751, 3.174], [7.913, 3.97, 7.241], [0.785, 3.88, 1.827], [8.431, 7.225, 1.936], [3.988, 7.922, 2.204], [10.267, 5.737, 4.908], [4.687, 0.036, 0.026], [5.866, 5.034, 1.778], [2.791, 4.133, 7.456], [2.454, 8.957, 9.014], [2.96, 4.449, 4.07], [3.525, 0.349, 3.718], [0.86, 0.301, 0.78], [8.155, 0.709, 9.258], [0.194, 1.168, 4.169], [7.936, 0.579, 6.111], [4.664, 0.752, 7.316], [7.917, 7.679, 6.923], [8.545, 2.558, 1.24]], "O": [[9.927, 2.72, 2.897], [8.801, 8.824, 0.575], [2.917, 3.945, 2.062], [6.653, 10.203, 10.271], [7.482, 0.843, 1.985], [1.266, 5.453, 0.694], [6.72, 7.89, 5.279], [7.292, 5.813, 6.591], [3.93, 5.443, 8.458], [8.868, 9.36, 6.18], [3.062, 2.119, 7.616], [9.45, 3.975, 5.45], [9.737, 10.292, 8.67], [3.19, 7.904, 7.313], [3.258, 6.349, 3.665], [0.874, 10.045, 4.868], [1.136, 4.954, 8.489], [3.904, 3.636, 5.735], [7.905, 8.939, 2.85], [7.411, 5.88, 0.928], [8.059, 1.738, 4.396], [4.592, 6.323, 5.875], [6.297, 4.002, 8.322], [9.987, 3.698, 0.352], [2.024, 1.933, 4.085], [1.989, 10.423, 2.351], [0.889, 4.754, 3.631], [2.497, 0.356, 10.074], [1.757, 10.511, 7.75], [10.406, 7.367, 2.066], [9.442, 0.783, 0.421], [0.778, 7.453, 4.759], [1.978, 5.312, 5.907], [2.83, 3.446, 9.927], [5.129, 1.776, 3.785], [5.981, 7.048, 3.0], [6.808, 10.466, 7.722], [0.433, 2.2, 8.946], [2.279, 7.146, 9.858], [4.381, 6.234, 1.027], [7.46, 3.675, 2.522], [2.994, 8.798, 4.001], [1.512, 2.146, 1.109], [3.992, 8.897, 0.393], [8.288, 1.949, 7.693], [5.11, 4.524, 3.662], [4.12, 1.265, 1.468], [8.597, 6.055, 3.8], [10.04, 1.015, 5.977], [7.462, 2.425, 10.255], [0.718, 9.129, 10.496], [0.63, 8.159, 7.912], [4.48, 9.784, 8.693], [10.208, 6.948, 9.904], [2.053, 7.807, 1.777], [5.981, 7.654, 8.006], [6.009, 1.825, 6.333], [5.076, 9.637, 2.876], [8.113, 8.37, 8.79], [3.858, 0.119, 5.639], [9.33, 4.671, 8.441], [10.227, 10.415, 2.589], [6.718, 10.381, 4.705], [9.731, 6.604, 6.71], [5.046, 1.573, 9.309], [6.933, 3.919, 5.177], [5.086, 3.73, 0.443]]}}, "run_times": ["melt and quench on the learned potential PET-MAD-S 1.6, 6 runs (96 to 104 atoms): 3,373 to 3,731 s each on 4 vCPUs (Intel Xeon).", "r²SCAN+rVV10 relaxation in VASP, 6 runs (96 to 104 atoms): 254 to 562 s each on 16 vCPUs (AMD EPYC, Intel Xeon).", "r²SCAN response to a field in VASP, 4 runs (96 to 104 atoms): 673 to 1,293 s each on 16 vCPUs (AMD EPYC, Intel Xeon).", "r²SCAN+rVV10 force constants in VASP, 4 runs (96 to 104 atoms): 468 to 662 s each on 16 vCPUs (AMD EPYC).", "r²SCAN+rVV10 elastic constants in VASP, 6 runs (96 to 104 atoms): 765 to 1,369 s each on 16 vCPUs (AMD EPYC, Intel Xeon).", "HSE06 levels in VASP, 4 runs (96 to 104 atoms): 140 to 217 s each on 16 vCPUs (AMD EPYC, Intel Xeon).", "r²SCAN optical spectrum in VASP, 4 runs (96 to 104 atoms): 490 to 588 s each on 16 vCPUs (AMD EPYC, Intel Xeon)."]}